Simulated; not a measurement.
{"formula": "TlScCr2O8", "space_group": "P-3m1", "property": "band gap", "method": {"name": "HSE06, without phonons or spin–orbit coupling, but for the values that name the coupling", "program": "dft", "known_error": "We have no test on chromates, and in our tests on 35 oxides of other early transition metals with wide gaps, HSE06 lay 1.0 eV above the measured edge of absorption on average."}, "notes": ["The chromate ion also absorbs light below this gap, by an excitation within the ion, so the gap is no edge of absorption.", "The change that spin–orbit coupling makes to the gap is from HSE06 made self-consistent with it."], "values": {"band_gap_eV": 3.7, "gap_type": "indirect, but nearly direct", "valence_top_at": "H", "conduction_bottom_at": "A", "least_direct_gap_eV": 3.73, "least_direct_gap_at": "A", "band_gap_with_spin_orbit_eV": 3.68, "least_direct_gap_with_spin_orbit_eV": 3.71}, "structure": {"cell": {"a": 5.571, "c": 7.455}, "sites": [["Tl", "1a", 0, 0, 0], ["Sc", "1b", 0, 0, 0.5], ["Cr", "2d", "1/3", "2/3", 0.2587], ["O", "2d", "1/3", "2/3", 0.0445], ["O", "6i", 0.1712, 0.8288, 0.33]], "relaxed_in": "r²SCAN", "starting_structure": "a calculated one, made by putting other elements into a structure from the Materials Project or the Crystallography Open Database and relaxing it with the learned potential PET-OMat"}, "ground_state": {"method": "r²SCAN", "program": "dft", "energy_above_hull_meV_per_atom": 0, "band_gap_eV": 2.67, "band_gap_with_spin_orbit_eV": 2.66, "magnetic_order": "none"}, "run_times": {"this_property": ["HSE06 single point with band energies (12 atoms, 48 k-points, bands at 4 k-points): 22 s on 16 vCPUs (Intel Xeon).", "HSE06 single point (12 atoms, 18 k-points): 5 s on 16 vCPUs (AMD EPYC).", "HSE06+SOC single point (12 atoms, 18 k-points): 44 s on 16 vCPUs (Intel Xeon).", "Together these used 19 vCPU-minutes."]}}